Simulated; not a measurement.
{"formula": "SrB2C2", "space_group": "I4/mcm", "property": "electronic permittivity and Born charges", "method": {"name": "HSE06 perturbation theory, with the ions held, on the structure from r²SCAN", "program": "dft", "known_error": "In our tests of HSE06 on 19 crystals without moments, the electronic permittivity was typically 2% from the measured one, and at worst 35% too low."}, "notes": ["Those differ slightly, which adds to the error of any difference between the runs, and can by itself fail a check.", "The indices and the reflectance, at normal incidence, hold well below the gap and above the vibrations, and the polarisability is by Clausius and Mossotti's relation. A single permittivity is a mean over directions, and the single index and the reflectance follow from the mean electronic permittivity. The principal indices are listed lowest first, and the birefringence is their spread.", "Tensors have x along a and y in the plane of a and b, and a Born tensor is that of the atom at its site's listed position, with a row for each direction of the field.", "The structure's stability wasn't tested in HSE06."], "caution": "Some of these results are doubtful; see the notes after them.", "values": {"electronic_permittivity": 10.2, "refractive_index": 3.2, "principal_refractive_indices": [2.51, 3.493, 3.493], "birefringence": 0.983, "reflectance_below_the_gap": 0.274, "electronic_polarisability_Å3_per_formula_unit": 10.7, "electronic_permittivity_tensor": [[12.2, 0, 0], [0, 12.2, 0], [0, 0, 6.3]], "born_charges_e": [{"site": "Sr", "mean": 2.18, "tensor": [[1.71, 0, 0], [0, 1.71, 0], [0, 0, 3.13]]}, {"site": "B", "mean": 2.36, "tensor": [[3.51, 1.21, 0], [1.21, 3.51, 0], [0, 0, 0.06]]}, {"site": "C", "mean": -3.45, "tensor": [[-4.37, -1.31, 0], [-1.31, -4.37, 0], [0, 0, -1.62]]}]}, "structure": {"cell": {"a": 5.395, "c": 8.146}, "sites": [["Sr", "4a", 0, 0, 0.25], ["B", "8h", 0.1396, 0.6396, 0], ["C", "8h", 0.3416, 0.8416, 0]], "relaxed_in": "r²SCAN", "starting_structure": "a calculated one, made by putting other elements into a structure from the Materials Project or the Crystallography Open Database and relaxing it with the learned potential PET-OMat"}, "ground_state": {"method": "r²SCAN", "program": "dft", "energy_above_hull_meV_per_atom": 0, "magnetic_order": "none"}, "notes_on_the_results": {"notes": ["The field's first k-mesh was too coarse, so HSE06's response is from a finer one.", "Where the gap without exact exchange is narrow or closed, as it is here, HSE06's electronic permittivity can be far off.", "The remaining notes are on the crystal's structure and ground state.", "At its size, the gap in r²SCAN is typically 20 to 40% too narrow, by our tests, and can be under half the real one."]}, "run_times": {"this_property": ["HSE06 single point (10 atoms, 75 k-points): 6 s on 16 vCPUs (AMD EPYC).", "HSE06 DFPT permittivity and Born charges with their ground state (10 atoms, 75 k-points): 3.0 min on 16 vCPUs (AMD EPYC).", "r²SCAN DFPT permittivity and Born charges with their ground state (10 atoms, 75 k-points): 34 s on 4 vCPUs (AMD EPYC).", "r²SCAN DFPT permittivity and Born charges with their ground state (10 atoms, 7×7×7 k-mesh, 11×11×11 k-mesh for the density and further k-points of its own for the field's response): 25 s on 16 vCPUs (AMD EPYC).", "HSE06 DFPT permittivity and Born charges with their ground state (10 atoms, 7×7×7 k-mesh, further k-points of its own for the field's response): 52 s on 32 vCPUs (AMD EPYC).", "Together these used 87 vCPU-minutes."]}}